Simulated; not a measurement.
{"formula": "Y2CoRu3", "space_group": "R-3m", "property": "Bader charges", "method": {"name": "r²SCAN, with Bader's analysis of the density", "program": "our DFT code", "known_error": "In our tests on over 100 crystals, our DFT code's and VASP's mean charges of an element differed by 0.01 e in the median, and by about 0.3 e at most, in perchlorates, where our DFT code's match a calculation with all the electrons."}, "notes": ["A Bader charge is not an oxidation state: in a salt it's usually smaller, and in an alloy it also counts how the atoms share the space.", "Our own script averages the atoms' charges, and gives any maximum of the density on a bond between two like atoms of a non-metal or metalloid to those atoms.", "Electrons between the atoms, as in an electride, count as an atom's unless the density has a maximum there.", "The remaining notes are on the crystal's structure and ground state.", "r²SCAN puts the magnetic metals Cr, Fe and Co too low in energy beside many of their compounds, so one that has been made can seem unstable, most of all where that element is among its competing phases.", "r²SCAN can give a metal moments that are too large, or that the real one lacks, and can choose the wrong order."], "values": {"mean_charges_e": {"Y": 1.58, "Co": -0.37, "Ru": -0.93}, "mean_basin_volumes_Å3": {"Y": 14.3, "Co": 14.8, "Ru": 19.8}}, "structure": {"cell": {"a": 5.273, "c": 12.816}, "sites": [["Y", "6c", 0, 0, 0.3756], ["Co", "3a", 0, 0, 0], ["Ru", "9d", 0.5, 0, 0.5]], "relaxed_in": "r²SCAN", "starting_structure": "a calculated one from the Materials Project"}, "ground_state": {"method": "r²SCAN", "program": "our DFT code", "energy_above_hull_meV_per_atom": 12, "magnetic_order": "ferromagnetic"}, "run_times": {"this_property": ["Our DFT code, r²SCAN single point with Bader charges (6 atoms, 1,024 k-points, spin-polarised): 60 s on 4 vCPUs (AMD EPYC)."]}}